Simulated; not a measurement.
{"reaction": "ZrF4 + H2O → ZrF3(OH) + HF", "what": "Exchange of F in zirconium tetrafluoride with H2O, in the gas", "ligands": {"OH": "hydroxo"}, "about": "Each species is calculated as one uncharged molecule in vacuum, in its lowest form found, whatever its form in a real solid, liquid or vapour. Molecules are chosen to fill series, and some have never been made.", "series": ["Exchange of F in MF4 with H2O, in the gas", "Exchange of X in ZrX4 with H2O, in the gas", "Exchange of F in ZrF4 with a co-reactant, in the gas"], "method": {"program": "The DFT code, in Gaussian basis sets, with all electrons and scalar relativity (X2C).", "structures": "Shapes, conformers and spins were searched with the learned potential OrbMol-v2. The lowest few of each spin were then relaxed in PBE0-D3(BJ), which also gave the harmonic vibrations. That used x2c-TZVPPall on C and H, and the energies' basis on other atoms.", "energies": "Single points on those structures, each with a search for lower electronic states, in x2c-TZVPPall (quadruple zeta from K on) with added diffuse functions, and with no counterpoise correction. Open shells are unrestricted, and so is a singlet where that lowers it. Each species has the spin that is lowest in ωB97M-V, which is the main method. ωB97M(2) is a double hybrid.", "CCSD(T)": "On restricted Hartree–Fock orbitals, in x2c-TZVPPall, plus MP2's change on going to x2c-QZVPPall with added diffuse functions. Hf to Hg instead have cc-pwCVTZ-PP and cc-pwCVQZ-PP, with core potentials. The valence is correlated, with any shells just under it, and the rest is frozen. It isn't extrapolated to a complete basis.", "thermal_terms": "An ideal gas at 1 bar, of rigid rotors with PBE0-D3(BJ)'s unscaled harmonic vibrations. The entropy of modes under about 100 cm⁻¹ is damped by Grimme's formula. Only one conformer counts, so entropies and free energies of floppy molecules are rough. All the methods share these terms, and the spin–orbit shift.", "charges_and_bond_orders": "Intrinsic charges and spin populations come from the DFT code's own form of intrinsic atomic orbitals, and bond orders are Wiberg–Mayer indices in similar orbitals.", "spin_orbit_coupling": "Its shift is that of self-consistent two-component PBE0, in a triple-zeta basis with spin–orbit core potentials on heavy atoms. A light degenerate radical has its first-order lowering instead, and a free F, Cl or Br atom has its hydride's shift plus that lowering (an atom's from the DFT code's built-in PBE atom)."}, "check_against_measurements": "This reaction counts as unchecked, as the check had too few cases like it. On 30 measured exchange enthalpies (nearly all the mean, per ligand, of replacing all of a centre's halides, methyls or hydrides with HF or water), ωB97M-V is off by a mean of 5 kJ/mol (11%), and passes the marks that were set beforehand.", "check_of_the_search": "Of 139 random reactions that were searched again, with 2.5 times the effort and other random starts, 0 of 263 species and 2 of 32 saddles came out over 4 kJ/mol lower. The largest fall in a barrier was 41 kJ/mol (13%). The reaction enthalpies moved by a mean of 0.1 kJ/mol (0.04%). That leaves out 1 whose repeat hadn't ended.", "products_less_reactants": {"enthalpy_at_298_K_kJ_per_mol": {"ωB97M-V": 42.1, "PBE0-D3(BJ)": 42.4, "r²SCAN-D4": 46.9, "ωB97M(2)": 42.4, "CCSD(T)": 38.1}, "agreement": "The 5 values agree on its sign. They span 9 kJ/mol, or 21% of ωB97M-V's.", "its_parts_kJ_per_mol": {"ωB97M-V electronic energy": 45.8, "spin–orbit shift": 0.0, "PBE0-D3(BJ) zero-point energy": -5.3, "heating to 298 K": 1.7}, "PBE0-D3(BJ)_entropy_at_298_K_J_per_mol_K": 14, "ωB97M-V_Gibbs_energy_at_1_bar_kJ_per_mol": {"298 K": 38, "500 K": 35, "700 K": 31}, "D3(BJ)_dispersion's_part_of_PBE0's_value_kJ_per_mol": -1.2}, "barrier": {"path": "One step, in the reactant's spin, in which one molecule of the co-reactant binds to the centre, and passes a hydrogen to the leaving ligand's donor atom. No other mechanism was searched, and one may be faster. Any complex of the two reactants isn't calculated here. Where a Lewis acid meets a base such as NH3 or H2O, the barrier from their complex can be higher by 100 kJ/mol or more.", "search": "It's the lowest found in 16 tries with the learned potential OrbMol-v2, refined in PBE0-D3(BJ). It was followed downhill to both sides in PBE0-D3(BJ) too.", "check_against_measurements": "This kind of step is unchecked, as the check had no such case. A check on 9 measured activation energies (of β-hydride elimination from alkyls of B, Al and Ga, and of the decay of SiH4, Si2H6 and GeH4) missed its marks, as only 5 gave a saddle in PBE0. With ωB97M-V added for such saddles, 9 of the same cases give one, and ωB97M-V is off by a mean of 10 kJ/mol (6.3%), and most on Si2H6, whose saddle lies under its products. Its changes between like molecules are 83% off, and too few are clear for a verdict.", "notes": ["In enthalpy the saddle lies below the separate products, so parting those takes more than this barrier."], "from_the_separate_reactants_to_the_saddle_without_tunnelling": {"enthalpy_at_298_K_kJ_per_mol": {"ωB97M-V": 5.1, "PBE0-D3(BJ)": 5.5, "r²SCAN-D4": -0.6, "ωB97M(2)": 7.7, "CCSD(T)": 4.0}, "agreement": "The 5 values leave its sign open, as at least one is within 4 kJ/mol of zero. They span 8 kJ/mol, or 162% of ωB97M-V's.", "its_parts_kJ_per_mol": {"ωB97M-V electronic energy": 11.0, "spin–orbit shift": 0.0, "PBE0-D3(BJ) zero-point energy": -1.3, "heating to 298 K": -4.6}, "PBE0-D3(BJ)_entropy_at_298_K_J_per_mol_K": -130, "ωB97M-V_Gibbs_energy_at_1_bar_kJ_per_mol": {"298 K": 44, "500 K": 71, "700 K": 99}, "D3(BJ)_dispersion's_part_of_PBE0's_value_kJ_per_mol": -5.0}, "saddle_in_PBE0-D3(BJ)": {"imaginary_wavenumber_cm⁻¹": 364, "breaking": [{"bond": "O–H", "length_Å": 1.292, "order": 0.34}, {"bond": "Zr–F", "length_Å": 2.261, "order": 0.27}], "forming": [{"bond": "F–H", "length_Å": 1.073, "order": 0.43}, {"bond": "Zr–O", "length_Å": 2.07, "order": 0.61}], "moving_hydrogen's_intrinsic_charge_e": 0.44, "centre's_intrinsic_charge_e": 1.95, "atoms_Å": "Zr 0.000 0.000 0.000; F -1.022 1.086 -1.699; F 0.839 -0.113 1.694; F 1.403 -0.497 -1.165; F -1.381 -1.286 0.098; O -0.517 1.987 0.264; H -0.929 1.852 -0.953; H -0.276 2.753 0.779"}}, "rates": {"method": "Transition-state theory for this one path, with no tunnelling or recrossing, for a free precursor molecule in 100 Pa of the co-reactant. It's capped where the step or its reverse would outrun the collisions of hard spheres 5 Å across. Where the two bind by over about 90 kJ/mol, most of the precursor can be held as their complex, and reacts more slowly than this. It's the forward rate alone, in the high-pressure limit, so a small molecule at a reactor's pressure can be far slower, and a surface far faster. The rates aren't checked against measurements, and an error of 10 kJ/mol changes one 8-fold at 300 °C. The methods share their entropies, whose error can be tenfold too, and isn't in the spread.", "200 °C": {"log10_of_the_rate_per_s": {"ωB97M-V": 2.5, "PBE0-D3(BJ)": 2.5, "r²SCAN-D4": 2.5, "ωB97M(2)": 2.2, "CCSD(T)": 2.6}, "spread_across_methods_in_powers_of_ten": 0.4, "in_ωB97M-V": {"set_by": "the saddle", "ΔH_kJ_per_mol": 5, "log10_of_the_prefactor_of_exp(−ΔH/RT)_per_s": 3.1}}, "300 °C": {"log10_of_the_rate_per_s": {"ωB97M-V": 2.6, "PBE0-D3(BJ)": 2.6, "r²SCAN-D4": 3.2, "ωB97M(2)": 2.4, "CCSD(T)": 2.7}, "spread_across_methods_in_powers_of_ten": 0.8, "in_ωB97M-V": {"set_by": "the saddle", "ΔH_kJ_per_mol": 6, "log10_of_the_prefactor_of_exp(−ΔH/RT)_per_s": 3.2}}, "400 °C": {"log10_of_the_rate_per_s": {"ωB97M-V": 2.8, "PBE0-D3(BJ)": 2.7, "r²SCAN-D4": 3.2, "ωB97M(2)": 2.6, "CCSD(T)": 2.8}, "spread_across_methods_in_powers_of_ten": 0.6, "in_ωB97M-V": {"set_by": "the saddle", "ΔH_kJ_per_mol": 6, "log10_of_the_prefactor_of_exp(−ΔH/RT)_per_s": 3.3}}}, "species": [{"species": "ZrF4", "name": "zirconium tetrafluoride", "formula": "F4Zr", "spin": "singlet", "starts_relaxed": {"by the learned potential": 16, "by DFT, until clearly higher": 3}, "in_PBE0-D3(BJ)": {"bonds_to_the_centre": [{"ligand": "F", "count": 4, "distances_Å": {"Zr–F": 1.891}, "bond_order": 0.84, "relaxed_force_constant_N_per_m": 410, "ligand's_intrinsic_charge_e": -0.49}], "angles_degrees": {"F–Zr–F": [109, 110]}, "centre's_charge_e": {"intrinsic": 1.98, "Bader": 2.78}, "dipole_moment_D": 0.0, "highest_filled_level_eV": -12.21, "orbital_gap_eV": 11.0, "zero_point_energy_kJ_per_mol": 21.3, "entropy_at_298_K_J_per_mol_K": 322, "strongest_harmonic_infrared_bands_[cm⁻¹,km/mol]": [[173, 78], [680, 639]], "atoms_Å": "Zr 0.000 0.000 0.000; F -0.240 1.356 -1.296; F 0.973 0.693 1.466; F 0.957 -1.440 -0.766; F -1.689 -0.608 0.596"}}, {"species": "H2O", "name": "water", "formula": "H2O", "smiles": "O", "spin": "singlet"}, {"species": "ZrF3(OH)", "name": "trifluoro(hydroxo)zirconium", "formula": "HF3OZr", "spin": "singlet", "starts_relaxed": {"by the learned potential": 24, "by DFT, until clearly higher": 3}, "in_PBE0-D3(BJ)": {"bonds_to_the_centre": [{"ligand": "F", "count": 3, "distances_Å": {"Zr–F": 1.901}, "bond_order": 0.82, "relaxed_force_constant_N_per_m": 392, "ligand's_intrinsic_charge_e": -0.51}, {"ligand": "OH", "count": 1, "distances_Å": {"Zr–O": 1.897}, "bond_order": 1.06, "relaxed_force_constant_N_per_m": 443, "ligand's_intrinsic_charge_e": -0.37}], "angles_degrees": {"F–Zr–F": [109], "F–Zr–O": [110]}, "centre's_charge_e": {"intrinsic": 1.9, "Bader": 2.76}, "dipole_moment_D": 2.59, "highest_filled_level_eV": -10.29, "orbital_gap_eV": 9.57, "zero_point_energy_kJ_per_mol": 47.8, "entropy_at_298_K_J_per_mol_K": 351, "strongest_harmonic_infrared_bands_[cm⁻¹,km/mol]": [[177, 29], [203, 336], [665, 492], [743, 184], [4011, 284]], "atoms_Å": "Zr 0.000 0.000 0.000; F 0.246 -1.181 -1.469; F 0.092 1.796 -0.615; F -1.711 -0.307 0.768; O 1.349 -0.303 1.299; H 2.022 -0.456 1.954"}}, {"species": "HF", "name": "hydrogen fluoride", "formula": "HF", "smiles": "F", "spin": "singlet"}], "run_times": ["search over shapes, conformers and spins, with the learned potential OrbMol-v2, 4 runs (2 to 6 atoms): 10 to 19 s each on 4 vCPUs (AMD EPYC).", "PBE0-D3(BJ) relaxations and vibrations, in the DFT code, 4 runs (2 to 6 atoms): 4 to 329 s each on 4 vCPUs (AMD EPYC).", "single points in four functionals, with PBE0's charges and bond orders, in the DFT code, 5 runs (2 to 8 atoms): 9 to 92 s each on 4 vCPUs (AMD EPYC).", "PBE0 single points without and with spin–orbit coupling, in the DFT code, 5 runs (2 to 8 atoms): 3 to 12 s each on 4 vCPUs (AMD EPYC).", "CCSD(T) in a triple-zeta basis, and MP2 in a quadruple-zeta one, in the DFT code, 2 runs (5 to 6 atoms): 29 to 41 s each on 8 vCPUs (AMD EPYC).", "CCSD(T) in a triple-zeta basis, and MP2 in a quadruple-zeta one, in the DFT code, 2 runs (2 to 3 atoms): 3 s each on 4 vCPUs (AMD EPYC).", "search for the saddle point, with the learned potential OrbMol-v2 (8 atoms): 86 s on 4 vCPUs (AMD EPYC).", "PBE0-D3(BJ) saddle search and vibrations, in the DFT code (8 atoms): 399 s on 4 vCPUs (AMD EPYC).", "CCSD(T) in a triple-zeta basis, and MP2 in a quadruple-zeta one, in the DFT code (8 atoms): 54 s on 16 vCPUs (AMD EPYC)."]}